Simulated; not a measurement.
{"formula": "Cs2Li2SnBr6", "space_group": "C2/m", "property": "electric field gradients and quadrupole couplings", "method": {"name": "r²SCAN+rVV10", "program": "dft", "known_error": "In our tests on 74 crystals, 83 quadrupole couplings of various elements lay typically 10% from the measured ones, and within 25% four times in five, though small ones can be far off."}, "notes": ["The gradients are for atoms at rest. Vzz is the tensor's principal value of largest size. A coupling is the size of eQVzz/h, for the isotope's tabulated quadrupole moment Q (Stone, IAEA, INDC(NDS)-0833, 2021). A site's number counts its element's sites in the structure's order.", "Spin–orbit coupling is left out, which can move the gradients at and beside Sn. In our tests it moved some heavy elements' by next to nothing, and Bi's in Bi₂Se₃ by over half.", "The remaining notes are on the crystal's structure and ground state.", "The gap of a halide in r²SCAN+rVV10 is typically 25 to 35% too narrow, by our tests."], "structure": {"cell": {"a": 13.703, "b": 7.865, "c": 8.116, "beta": 116.59}, "sites": [["Cs", "4i", 0.2193, 0, 0.6895], ["Li", "4i", 0.4335, 0, 0.2573], ["Sn", "2a", 0, 0, 0], ["Br", "4i", 0.241, 0, 0.1554], ["Br", "8j", 0.0406, 0.2498, 0.2955]], "relaxed_in": "r²SCAN+rVV10", "starting_structure": "a calculated one from the Alexandria database"}, "values": {"sites": {"Cs": {"Vzz_1e21_V_per_m2": -1.05, "asymmetry": 0.26, "isotope": "133Cs", "quadrupole_coupling_size_MHz": 0.087, "highest_NQR_line_MHz": 0.019}, "Li": {"Vzz_1e21_V_per_m2": 0.23, "asymmetry": 0.04, "isotope": "7Li", "quadrupole_coupling_size_MHz": 0.226, "highest_NQR_line_MHz": 0.113}, "Sn": {"Vzz_1e21_V_per_m2": 3.09, "asymmetry": 0.6}, "Br1": {"Vzz_1e21_V_per_m2": 14.5, "asymmetry": 0.06, "Vzz_axis": "towards a neighbouring Li", "isotope": "79Br", "quadrupole_coupling_size_MHz": 108, "highest_NQR_line_MHz": 54.1}, "Br2": {"Vzz_1e21_V_per_m2": 11.3, "asymmetry": 0.46, "Vzz_axis": "at 54° to its shortest bond (to Li)", "isotope": "79Br", "quadrupole_coupling_size_MHz": 84.3, "highest_NQR_line_MHz": 43.6}}}, "ground_state": {"method": "r²SCAN+rVV10", "program": "dft", "energy_above_hull_meV_per_atom": 66, "magnetic_order": "none"}, "notes_on_the_results": {"notes": ["By Löwdin's projections, Br1's p orbital along the axis of Vzz holds 1.76 electrons, and the two across it 1.89 each on average; Br2's p orbital along the axis of Vzz holds 1.76 electrons, and the two across it 1.88 each on average. These counts move charge from anions to cations, so they compare only between sites with like neighbours, and to about 0.03 electron. In our tests an imbalance of under 0.2 electron followed the gradient poorly."]}, "run_times": {"this_property": ["r²SCAN+rVV10 single point with electric field gradients (11 atoms, 120 k-points): 16 s on 16 vCPUs (Intel Xeon).", "r²SCAN+rVV10 single point (11 atoms, 120 k-points): 19 s on 16 vCPUs (Intel Xeon).", "Together these used 9.3 vCPU-minutes."]}}